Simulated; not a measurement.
{"material": "amorphous SiO₂/largely crystalline HfO₂ with an oxide layer of Al, at 10.9×10¹⁴ cations/cm²", "family": "thinner and thicker dipole layers between amorphous silica and largely crystalline hafnia", "design": {"dopant": "Al", "codopant": null, "share": 50, "cations": 12}, "added_cations_1e14_per_cm2": {"Al": 10.88}, "method": "Learned potentials made this structure. NEP89 quenched the two films, and PET-MAD relaxed them, and then, with every mass set to 25 u, melted the middle of the stack at 5000 K, held it at 3200 K for 4.5 ps, cooled it to 1400 K in 9 ps and then to 100 K, and relaxed it. r²SCAN at 500 eV (PAW, Γ point, dipole correction) then relaxed it for up to 12 steps, towards 0.12 eV/Å. Atoms tagged 0 stayed where the potentials put them, and those tagged 2 moved as one body. The undoped stacks' and crystalline oxides' values were calculated beforehand in the DFT code, with the same PAW files. A threshold shift is the vacuum step of a blank, which is the same stack with a layer of HfO₂, less this stack's. The blank's layer has as many cations as this one. What HSE06 adds to the blank is taken from a blank with eight. No cell was tested for whether bonds still join the silica to the hafnia.", "check_against_measurements": "At this dose the method failed its check. With La, Al and Y, mean shifts from the blank were 0.37 V off, where predicting no shift gives 0.29, though the three came out in the measured order. From the stack with no layer, which wasn't the check's zero, they were 0.20 V off. The measured values were interpolated or scaled from other doses, and the other elements and quantities are unchecked at this one. Measured with Al alone, in other stacks: +40 mV for each 10¹⁴/cm² (Suarez-Segovia et al., IEEE Electron Device Letters), and +0.12 V for 0.56 nm of its oxide (Zheng et al., IEEE Transactions on Electron Devices, 2022).", "limits": "There is no silicon channel, gate metal or fixed charge, and the layer was put at the interface by hand. The potentials have no explicit long-range electrostatics. PET-MAD's energies favour large dipoles more than r²SCAN's do, so it probably exaggerates differences between layers. The slab's free faces can set its gap. The melt's height is fixed by an assumed volume for each oxide, which the added thickness mostly repeats.", "note": "This is one small glass. Its step scatters from glass to glass by 0.6 to 1.2 V, depending on the layer, so only the mean of many is a prediction. A state's shares are as the DFT code divides it among the atoms, and another division would give other shares.", "zero_of_the_shifts": "The blank only adds HfO₂ to HfO₂, which should shift nothing, yet its vacuum step lies 0.41 ± 0.05 V from that of the stack with no layer, for an unknown cause. So the zero of these shifts is unsure by about that much, and those from the blank were mostly more negative than the measured ones.", "threshold_shift_of_all_cells_V": {"mean": 0.295, "standard_error": 0.088, "cells": 125, "mean_from_the_stack_with_no_layer": 0.718}, "r2SCAN": {"vacuum_step_hafnia_less_silica_eV": -1.238, "slab_gap_eV": 4.497, "highest_filled_state_shares": {"Si": 0.0, "O": 0.95, "Hf": 0.05, "Al": 0.0}, "lowest_empty_state_shares": {"Si": 0.0, "O": 0.4, "Hf": 0.59, "Al": 0.01}, "threshold_shift_V": 0.192, "largest_force_left_eV_per_angstrom": 0.101, "dopants": {"Al": {"effective_coordination_number": 3.94, "oxygen_bond_angstrom": 1.772, "share_of_its_oxygens_on_Si": 0.32, "share_of_its_oxygens_on_Hf": 0.52}}, "Si_O_Si_bridges": 43, "oxygens_on_one_Si": 10, "O_O_bonds": 0}, "structure_from_the_learned_potentials": {"cell_angstrom": [10.5, 10.5, 29.0], "elements": "Si O O Si Si Si Si O O Si Si O Si O O O O O O Si O O Si O O O O Si O Si O Si O O O O O O Si O O O Si O Si O Si Si O Si O Si Si O O Si O O O O O O O Si O Si O O O O O O O O O Hf Hf Hf O O O Hf O Hf O Hf O Hf Hf Hf O O O Hf O O Hf Hf O O Hf Hf O O O Hf O O Hf O O Hf O O O O O Hf Hf O O Hf O O Hf O O Hf Hf O O O O O O O O O O O Hf O O O O O O Al O Al Al Al O O O Al O O Al Al O O Al O O Al O Al O O O Al Al O", "tags": "000110000011010101110110011001011111011101001111100011011110010010101010121212222212222122112112112121211122111211212122112212222111211211211122111111111111111111111111111111", "positions_angstrom": [[0.76, 0.581, 5.705], [4.452, 4.374, 7.871], [8.65, 3.185, 6.594], [3.588, 4.15, 11.882], [9.047, 3.49, 10.156], [4.683, 7.5, 6.404], [5.706, 1.906, 5.798], [0.191, 9.733, 6.412], [2.17, 0.05, 5.053], [8.631, 1.666, 6.005], [7.192, 8.172, 10.443], [2.888, 5.966, 9.363], [9.533, 9.768, 7.554], [0.08, 4.011, 14.088], [4.379, 6.017, 5.792], [10.229, 3.321, 11.3], [1.183, 1.844, 6.63], [3.67, 8.652, 10.217], [8.301, 1.993, 9.854], [5.123, 1.483, 12.399], [5.341, 3.475, 5.533], [6.077, 0.153, 9.124], [8.116, 4.951, 12.425], [3.704, 10.429, 7.308], [3.813, 7.754, 7.76], [4.114, 0.216, 12.065], [7.992, 4.545, 10.85], [9.352, 4.511, 7.198], [2.787, 3.875, 5.894], [0.694, 3.381, 12.667], [4.206, 8.718, 5.414], [8.645, 9.66, 14.205], [10.152, 9.853, 9.078], [8.422, 2.752, 15.617], [8.694, 6.109, 15.277], [6.377, 1.446, 11.396], [7.197, 1.58, 5.255], [7.769, 9.749, 10.544], [3.24, 4.402, 8.978], [6.921, 5.847, 13.108], [8.646, 0.603, 7.248], [3.758, 3.732, 10.322], [1.56, 3.396, 6.842], [2.054, 3.38, 8.387], [3.013, 7.583, 9.126], [2.019, 4.246, 12.269], [9.589, 7.467, 12.077], [3.32, 10.204, 10.696], [0.327, 8.049, 11.221], [7.62, 7.162, 7.553], [9.89, 1.242, 5.012], [4.726, 0.668, 8.338], [7.203, 0.747, 10.165], [5.941, 1.454, 13.899], [8.622, 8.436, 7.55], [0.734, 9.082, 10.018], [6.971, 7.325, 9.046], [3.727, 0.856, 9.603], [3.219, 1.543, 15.356], [9.582, 4.357, 8.794], [0.354, 4.46, 6.563], [5.942, 7.951, 11.411], [4.675, 0.869, 5.078], [4.265, 4.461, 6.247], [1.697, 10.182, 10.755], [3.661, 10.243, 5.682], [1.513, 8.146, 8.945], [8.454, 5.859, 6.969], [9.514, 5.908, 12.674], [5.608, 1.663, 7.415], [4.307, 2.853, 12.589], [6.298, 7.531, 6.666], [2.314, 1.438, 20.075], [6.572, 1.51, 23.986], [10.095, 8.492, 20.396], [5.134, 1.509, 22.46], [6.031, 1.547, 18.694], [10.39, 5.004, 22.456], [6.246, 10.258, 22.173], [9.017, 5.003, 23.924], [3.72, 6.764, 21.981], [10.384, 1.508, 22.457], [8.84, 0.683, 13.762], [5.132, 8.51, 22.466], [3.718, 10.262, 21.978], [7.719, 10.257, 23.558], [8.978, 3.249, 21.973], [3.424, 6.744, 19.846], [7.722, 6.756, 23.558], [7.723, 3.254, 23.556], [2.661, 0.344, 17.874], [0.25, 4.84, 16.461], [3.761, 8.514, 23.938], [0.969, 4.847, 18.429], [7.635, 4.913, 20.178], [8.972, 6.759, 21.973], [3.552, 10.25, 19.781], [8.904, 10.164, 19.882], [1.32, 8.509, 23.985], [1.956, 6.556, 18.288], [2.469, 6.759, 23.562], [8.789, 3.205, 19.807], [6.255, 3.257, 22.165], [2.11, 3.234, 18.264], [2.359, 4.954, 20.108], [3.42, 3.236, 19.905], [1.006, 3.256, 22.165], [6.578, 5.005, 23.986], [1.007, 1.471, 18.455], [10.134, 5.058, 19.994], [4.864, 6.694, 18.446], [2.471, 3.256, 23.559], [9.251, 8.59, 13.176], [4.303, 5.531, 12.195], [0.998, 6.758, 22.172], [4.803, 8.482, 20.301], [0.996, 10.26, 22.172], [8.82, 6.852, 19.85], [2.467, 10.26, 23.562], [9.013, 8.508, 23.928], [7.439, 6.636, 18.396], [6.214, 8.361, 18.6], [3.762, 1.509, 23.934], [3.728, 3.255, 21.977], [6.141, 5.047, 18.797], [6.247, 6.759, 22.174], [1.326, 5.006, 23.985], [10.383, 8.509, 22.458], [5.138, 5.006, 22.461], [0.793, 7.071, 14.49], [10.017, 3.043, 18.118], [2.326, 8.628, 19.595], [8.969, 10.259, 21.971], [4.861, 5.047, 20.379], [4.846, 1.486, 20.335], [6.573, 8.508, 23.988], [10.331, 10.233, 18.278], [5.194, 10.211, 18.462], [1.32, 1.512, 23.987], [10.153, 1.511, 20.245], [6.821, 6.28, 15.295], [1.148, 1.914, 13.112], [3.766, 5.007, 23.93], [9.012, 1.503, 23.931], [1.74, 8.732, 16.705], [7.832, 9.729, 18.001], [6.239, 4.755, 16.407], [0.857, 8.62, 15.154], [0.668, 1.783, 16.14], [7.854, 2.064, 13.996], [9.303, 9.141, 17.268], [5.453, 6.75, 12.546], [6.012, 1.792, 16.554], [7.112, 9.433, 14.515], [7.391, 3.29, 18.25], [10.126, 3.184, 16.15], [6.307, 7.867, 16.49], [7.563, 8.503, 20.151], [4.896, 1.186, 15.359], [10.361, 5.669, 14.839], [1.726, 10.089, 14.703], [5.274, 7.373, 14.192], [2.792, 10.173, 16.226], [4.505, 9.95, 15.662], [9.625, 9.284, 15.544], [7.038, 3.22, 16.547], [9.956, 7.644, 18.02], [5.652, 8.782, 15.147], [7.98, 3.546, 13.178], [4.911, 3.282, 18.542], [7.644, 1.385, 19.879], [1.189, 8.158, 18.288], [1.601, 1.36, 14.663], [8.424, 7.317, 11.009]]}, "structure_after_r2SCAN": {"cell_angstrom": [10.5, 10.5, 29.0], "elements": "Si O O Si Si Si Si O O Si Si O Si O O O O O O Si O O Si O O O O Si O Si O Si O O O O O O Si O O O Si O Si O Si Si O Si O Si Si O O Si O O O O O O O Si O Si O O O O O O O O O Hf Hf Hf O O O Hf O Hf O Hf O Hf Hf Hf O O O Hf O O Hf Hf O O Hf Hf O O O Hf O O Hf O O Hf O O O O O Hf Hf O O Hf O O Hf O O Hf Hf O O O O O O O O O O O Hf O O O O O O Al O Al Al Al O O O Al O O Al Al O O Al O O Al O Al O O O Al Al O", "tags": "000110000011010101110110011001011111011101001111100011011110010010101010121212222212222122112112112121211122111211212122112212222111211211211122111111111111111111111111111111", "positions_angstrom": [[0.76, 0.581, 5.705], [4.452, 4.374, 7.871], [8.65, 3.185, 6.594], [3.566, 3.986, 11.839], [9.034, 3.354, 10.064], [4.683, 7.5, 6.404], [5.706, 1.906, 5.798], [0.191, 9.733, 6.412], [2.17, 0.05, 5.053], [8.631, 1.666, 6.005], [7.201, 8.047, 10.42], [2.91, 5.922, 9.38], [9.533, 9.768, 7.554], [0.028, 3.691, 13.964], [4.379, 6.017, 5.792], [10.213, 3.129, 11.191], [1.183, 1.844, 6.63], [3.693, 8.576, 10.212], [8.299, 1.859, 9.75], [5.129, 1.344, 12.332], [5.341, 3.475, 5.533], [6.076, 0.059, 9.045], [8.092, 4.679, 12.331], [3.704, 10.429, 7.308], [3.813, 7.754, 7.76], [4.109, 0.086, 12.044], [7.921, 4.336, 10.753], [9.352, 4.511, 7.198], [2.787, 3.875, 5.894], [0.678, 3.106, 12.553], [4.206, 8.718, 5.414], [8.603, 9.38, 14.106], [10.158, 9.799, 9.076], [8.38, 2.39, 15.483], [8.639, 5.716, 15.163], [6.367, 1.336, 11.309], [7.197, 1.58, 5.255], [7.74, 9.63, 10.509], [3.253, 4.37, 8.976], [6.878, 5.541, 13.01], [8.646, 0.603, 7.248], [3.784, 3.629, 10.276], [1.56, 3.396, 6.842], [2.054, 3.38, 8.387], [3.02, 7.53, 9.118], [1.992, 4.002, 12.197], [9.582, 7.22, 11.958], [3.314, 10.116, 10.672], [0.338, 7.919, 11.199], [7.62, 7.162, 7.553], [9.89, 1.242, 5.012], [4.726, 0.668, 8.338], [7.202, 0.629, 10.092], [5.943, 1.227, 13.805], [8.622, 8.436, 7.55], [0.721, 8.986, 10.01], [6.906, 7.271, 9.009], [3.743, 0.807, 9.621], [3.187, 1.155, 15.186], [9.582, 4.357, 8.794], [0.354, 4.46, 6.563], [6.0, 7.772, 11.434], [4.675, 0.869, 5.078], [4.265, 4.461, 6.247], [1.696, 10.08, 10.74], [3.661, 10.243, 5.682], [1.515, 8.075, 8.929], [8.454, 5.859, 6.969], [9.471, 5.651, 12.512], [5.608, 1.663, 7.415], [4.332, 2.72, 12.544], [6.298, 7.531, 6.666], [2.267, 0.974, 19.924], [6.524, 1.025, 23.824], [10.08, 8.009, 20.221], [5.086, 1.024, 22.298], [6.012, 1.056, 18.545], [10.342, 4.519, 22.294], [6.199, 9.772, 22.011], [8.969, 4.518, 23.762], [3.673, 6.279, 21.818], [10.336, 1.023, 22.295], [8.835, 0.384, 13.611], [5.084, 8.025, 22.304], [3.671, 9.777, 21.815], [7.672, 9.772, 23.396], [8.931, 2.763, 21.81], [3.365, 6.296, 19.681], [7.674, 6.271, 23.396], [7.675, 2.768, 23.394], [2.628, -0.08, 17.708], [0.203, 4.446, 16.347], [3.713, 8.029, 23.776], [0.936, 4.399, 18.309], [7.579, 4.423, 20.032], [8.924, 6.273, 21.811], [3.509, 9.798, 19.617], [8.885, 9.708, 19.732], [1.272, 8.024, 23.823], [1.857, 6.146, 18.176], [2.422, 6.273, 23.4], [8.741, 2.737, 19.652], [6.208, 2.772, 22.002], [2.075, 2.782, 18.11], [2.319, 4.491, 19.944], [3.389, 2.769, 19.738], [0.958, 2.771, 22.003], [6.53, 4.519, 23.824], [0.974, 1.027, 18.301], [10.088, 4.586, 19.858], [4.807, 6.228, 18.287], [2.424, 2.771, 23.397], [9.134, 8.272, 13.085], [4.221, 5.391, 12.157], [0.951, 6.273, 22.01], [4.756, 8.006, 20.149], [0.949, 9.774, 22.009], [8.786, 6.383, 19.686], [2.42, 9.774, 23.4], [8.965, 8.023, 23.766], [7.38, 6.162, 18.267], [6.172, 7.897, 18.491], [3.715, 1.024, 23.772], [3.68, 2.77, 21.814], [6.089, 4.569, 18.652], [6.2, 6.274, 22.012], [1.278, 4.521, 23.823], [10.336, 8.024, 22.296], [5.091, 4.521, 22.299], [0.714, 6.714, 14.35], [9.982, 2.6, 17.967], [2.285, 8.195, 19.438], [8.921, 9.774, 21.809], [4.804, 4.567, 20.215], [4.807, 1.013, 20.173], [6.525, 8.022, 23.826], [10.338, 9.739, 18.131], [5.151, 9.733, 18.31], [1.272, 1.027, 23.824], [10.117, 1.036, 20.079], [6.77, 5.873, 15.202], [1.137, 1.628, 12.96], [3.718, 4.522, 23.768], [8.965, 1.018, 23.769], [1.696, 8.313, 16.552], [7.795, 9.322, 17.894], [6.188, 4.32, 16.277], [0.801, 8.258, 15.013], [0.62, 1.396, 15.958], [7.84, 1.763, 13.846], [9.23, 8.709, 17.12], [5.454, 6.52, 12.483], [5.979, 1.334, 16.429], [7.072, 9.229, 14.484], [7.356, 2.817, 18.102], [10.083, 2.794, 16.017], [6.339, 7.487, 16.393], [7.539, 8.033, 20.011], [4.859, 0.792, 15.214], [10.315, 5.311, 14.757], [1.671, 9.715, 14.544], [5.278, 7.056, 14.141], [2.746, 9.765, 16.06], [4.461, 9.564, 15.522], [9.588, 8.957, 15.42], [6.973, 2.781, 16.41], [9.868, 7.203, 17.838], [5.677, 8.441, 15.09], [7.985, 3.254, 13.047], [4.879, 2.797, 18.384], [7.608, 0.917, 19.746], [1.098, 7.768, 18.15], [1.57, 0.993, 14.491], [8.477, 7.158, 10.82]]}, "run_times": ["melt and quench of 2 cells with the learned potential PET-MAD, 64 runs (174 atoms): 3,056 to 6,190 s each on 4 vCPUs (AMD EPYC).", "r²SCAN relaxation, 128 runs (174 atoms): 103 to 1,002 s each on 16 vCPUs (AMD EPYC, Intel Xeon).", "HSE06 single point, 4 runs (174 atoms): 357 to 930 s each on 16 vCPUs (AMD EPYC, Intel Xeon)."]}